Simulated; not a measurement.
{"formula": "La2CoIrO6", "space_group": "P2_1/c", "property": "phonon spectrum", "method": {"name": "harmonic phonons by finite displacements in r²SCAN+U", "program": "The DFT code for the forces and phonopy 4.13 for the interpolation, with our own scripts for the force constants and sums", "known_error": "In our tests of r²SCAN on magnetic insulators, mostly with a U, the highest optical frequency at Γ, without any longitudinal shift, was typically 1% from the measured one and at worst 35% (17 crystals), and the entropy, which lacks the spins' part, up to 22% too low (4)."}, "notes": ["The force constants are from frozen waves at 8 distinct wavevectors, on a superlattice that is at least 11 Å across.", "The sums over the modes are given whether or not the crystal survives to each temperature, and leave out anharmonicity, thermal expansion and the spins' part.", "An instability between the calculated wavevectors could be missed, as could a weak one to a uniform strain.", "The Debye temperature is that of a Debye spectrum with the same mean frequency, and can lie far from the usual one, which rests on the sound waves.", "The dispersion's lines are in the reciprocal axes of the conventional cell, and run from Γ up to the wave that doubles the primitive cell. A point with * is interpolated, which is least sure for the lowest branches, and can make a real mode imaginary. Without the LO–TO splitting, its longitudinal modes may be too low at ζ = 0, and any interpolated point is less sure.", "Wavevectors q are in the reciprocal axes of the conventional cell.", "The values leave out spin–orbit coupling.", "The remaining notes are on the crystal's structure and ground state.", "The magnetic orders were compared without spin–orbit coupling, which is strong on Ir, and can change which is lowest.", "r²SCAN+U can choose the wrong magnetic order, or give one to a crystal that really has none."], "caution": "Some of these results are doubtful; see the notes after them.", "values": {"has_imaginary_modes": false, "highest_frequency_cm-1": 652, "optical_frequencies_at_gamma_cm-1": [78, 87, 90, 110, 113, 122, 126, 132, 134, 136, 143, 145, 146, 149, 151, 199, 199, 211, 212, 217, 221, 226, 232, 232, 249, 264, 265, 274, 287, 299, 300, 314, 332, 334, 338, 349, 360, 368, 372, 390, 391, 394, 394, 407, 431, 445, 451, 516, 523, 529, 531, 539, 541, 568, 583, 628, 652], "frequencies_at_zone_boundary_cm-1": {"q = (0, 0, 1/2)": [50, 50, 60, 60, 105, 105, 108, 108, 118, 118, 126, 126, 135, 135, 138, 138, 166, 166, 200, 200, 207, 207, 215, 215, 220, 220, 238, 238, 268, 268, 275, 275, 305, 305, 315, 315, 346, 346, 361, 361, 368, 368, 389, 389, 406, 406, 430, 430, 442, 442, 519, 519, 524, 524, 530, 530, 597, 597, 642, 642], "q = (1/2, 1/2, 1/2)": [61, 61, 75, 75, 89, 89, 106, 106, 111, 111, 126, 126, 136, 136, 137, 137, 152, 152, 186, 186, 199, 199, 214, 214, 225, 225, 243, 243, 250, 250, 295, 295, 297, 297, 323, 323, 325, 325, 337, 337, 376, 376, 394, 394, 429, 429, 431, 431, 508, 508, 528, 528, 533, 533, 549, 549, 573, 573, 625, 625], "q = (1/2, 1/2, 0)": [65, 65, 75, 75, 93, 93, 94, 94, 109, 109, 123, 123, 132, 132, 143, 143, 169, 169, 193, 193, 196, 196, 209, 209, 225, 225, 230, 230, 254, 254, 282, 282, 309, 309, 315, 315, 330, 330, 352, 352, 379, 379, 382, 382, 423, 423, 434, 434, 488, 488, 532, 532, 538, 538, 545, 545, 598, 598, 621, 621], "q = (1/2, 0, 1/2)": [66, 66, 69, 69, 87, 87, 105, 105, 115, 115, 128, 128, 134, 134, 148, 148, 157, 157, 196, 196, 199, 199, 209, 209, 217, 217, 245, 245, 263, 263, 285, 285, 316, 316, 324, 324, 333, 333, 343, 343, 359, 359, 384, 384, 426, 426, 429, 429, 479, 479, 495, 495, 535, 535, 561, 561, 572, 572, 640, 640], "q = (0, 1/2, 0)": [67, 67, 75, 75, 94, 94, 104, 104, 118, 118, 122, 122, 126, 126, 149, 149, 158, 158, 189, 189, 208, 208, 214, 214, 224, 224, 247, 247, 255, 255, 274, 274, 297, 297, 312, 312, 336, 336, 360, 360, 371, 371, 387, 387, 421, 421, 439, 439, 479, 479, 496, 496, 526, 526, 556, 556, 571, 571, 643, 643], "q = (0, 1/2, 1/2)": [73, 73, 73, 73, 87, 87, 88, 88, 122, 122, 125, 125, 140, 140, 156, 156, 168, 168, 183, 183, 202, 202, 210, 210, 220, 220, 243, 243, 253, 253, 277, 277, 300, 300, 318, 318, 328, 328, 359, 359, 372, 372, 387, 387, 423, 423, 437, 437, 485, 485, 493, 493, 502, 502, 557, 557, 598, 598, 643, 643], "q = (1/2, 0, 0)": [75, 79, 84, 84, 93, 97, 97, 99, 106, 107, 108, 114, 145, 145, 157, 160, 162, 176, 183, 187, 192, 193, 197, 204, 219, 223, 243, 250, 268, 270, 289, 289, 292, 295, 324, 326, 334, 336, 345, 354, 360, 367, 379, 380, 419, 422, 432, 442, 473, 490, 490, 499, 505, 520, 558, 564, 596, 600, 638, 640]}, "dispersion_cm-1": {"(ζ, 0, 0)": {"ζ = 0": [0, 0, 0, 78, 87, 90, 110, 113, 121, 126, 132, 134, 136, 143, 145, 146, 149, 151, 199, 199, 211, 212, 217, 221, 226, 232, 232, 249, 264, 265, 274, 287, 299, 300, 314, 332, 334, 338, 349, 360, 368, 372, 390, 391, 394, 394, 407, 431, 445, 451, 516, 523, 529, 531, 539, 541, 568, 583, 628, 652], "ζ = 1/4*": [50, 52, 75, 81, 84, 91, 106, 110, 115, 116, 124, 130, 132, 137, 140, 150, 152, 165, 192, 196, 204, 206, 206, 217, 218, 228, 242, 246, 257, 265, 287, 292, 299, 306, 313, 318, 334, 334, 355, 359, 367, 370, 381, 383, 414, 414, 415, 431, 452, 469, 508, 512, 523, 529, 546, 551, 585, 586, 635, 646], "ζ = 1/2": [75, 79, 84, 84, 93, 97, 97, 99, 106, 107, 108, 114, 145, 145, 157, 160, 162, 176, 183, 187, 192, 193, 197, 204, 219, 223, 243, 250, 268, 270, 289, 289, 292, 295, 324, 326, 334, 336, 345, 354, 360, 367, 379, 380, 419, 422, 432, 442, 473, 490, 490, 499, 505, 520, 558, 564, 596, 600, 638, 640]}, "(0, ζ, 0)": {"ζ = 0": [0, 0, 0, 78, 87, 90, 110, 113, 121, 126, 132, 134, 136, 143, 145, 146, 149, 151, 199, 199, 211, 212, 217, 221, 226, 232, 232, 249, 264, 265, 274, 287, 299, 300, 314, 332, 334, 338, 349, 360, 368, 372, 390, 391, 394, 394, 407, 431, 445, 451, 516, 523, 529, 531, 539, 541, 568, 583, 628, 652], "ζ = 1/4*": [33, 42, 61, 81, 90, 93, 107, 110, 117, 122, 129, 131, 131, 136, 142, 142, 148, 161, 197, 198, 204, 213, 216, 218, 221, 225, 240, 247, 258, 266, 272, 283, 298, 300, 305, 324, 334, 337, 356, 365, 368, 380, 380, 387, 393, 422, 430, 432, 447, 464, 516, 518, 525, 527, 543, 550, 569, 578, 635, 649], "ζ = 1/2": [67, 67, 75, 75, 94, 94, 104, 104, 118, 118, 122, 122, 126, 126, 149, 149, 158, 158, 189, 189, 208, 208, 214, 214, 224, 224, 247, 247, 255, 255, 274, 274, 297, 297, 312, 312, 336, 336, 360, 360, 371, 371, 387, 387, 421, 421, 439, 439, 479, 479, 496, 496, 526, 526, 556, 556, 571, 571, 643, 643]}, "(0, 0, ζ)": {"ζ = 0": [0, 0, 0, 78, 87, 90, 110, 113, 121, 126, 132, 134, 136, 143, 145, 146, 149, 151, 199, 199, 211, 212, 217, 221, 226, 232, 232, 249, 264, 265, 274, 287, 299, 300, 314, 332, 334, 338, 349, 360, 368, 372, 390, 391, 394, 394, 407, 431, 445, 451, 516, 523, 529, 531, 539, 541, 568, 583, 628, 652], "ζ = 1/4*": [25, 31, 59, 72, 81, 91, 111, 115, 123, 125, 128, 133, 136, 136, 139, 144, 157, 161, 199, 199, 211, 211, 212, 221, 222, 225, 233, 246, 263, 270, 275, 281, 299, 302, 319, 323, 337, 344, 358, 359, 367, 372, 390, 390, 399, 399, 414, 433, 442, 448, 517, 522, 529, 529, 531, 532, 585, 589, 634, 649], "ζ = 1/2": [50, 50, 60, 60, 105, 105, 108, 108, 118, 118, 126, 126, 135, 135, 138, 138, 166, 166, 200, 200, 207, 207, 215, 215, 220, 220, 238, 238, 268, 268, 275, 275, 305, 305, 315, 315, 346, 346, 361, 361, 368, 368, 389, 389, 406, 406, 430, 430, 442, 442, 519, 519, 524, 524, 530, 530, 597, 597, 642, 642]}}, "density_of_states": {"bin_width_cm-1": 40, "percent_of_modes": [0, 5, 11, 12, 6, 11, 6, 8, 7, 8, 6, 2, 5, 6, 3, 2, 1]}, "mean_frequency_cm-1": 294, "mean_frequency_by_element_cm-1": {"La": 124, "Co": 210, "Ir": 185, "O": 383}, "debye_temperature_of_the_mean_frequency_K": 564, "widest_gap_cm-1": 21, "branch_groups": [{"branches": 18, "range_cm-1": [0, 176], "kinetic_energy_percent": {"La": 58, "Ir": 25, "O": 10}}, {"branches": 40, "range_cm-1": [183, 600], "kinetic_energy_percent": {"O": 81, "Co": 12}}, {"branches": 2, "range_cm-1": [621, 652], "kinetic_energy_percent": {"O": 96}}], "zero_point_energy_meV_per_atom": 54.7, "vibrational_free_energy_meV_per_atom": {"50 K": 54, "100 K": 52, "200 K": 41, "298 K": 21, "600 K": -79, "1000 K": -268}, "vibrational_entropy_J_per_K_mol_atoms": {"50 K": 1.8, "100 K": 6.4, "200 K": 15.7, "298 K": 23.3, "600 K": 38.9, "1000 K": 51.3}, "isochoric_heat_capacity_J_per_K_mol_atoms": {"50 K": 3.9, "100 K": 9.7, "200 K": 17.2, "298 K": 20.6, "600 K": 23.7, "1000 K": 24.5}, "isochoric_specific_heat_at_298_K_J_per_g_K": 0.329, "mean_on_site_force_constant_N_per_m": {"La": 156, "Co": 168, "Ir": 581, "O": 156}, "rms_displacement_along_one_axis_at_298_K_Å": {"La": 0.077, "Co": 0.071, "Ir": 0.058, "O": 0.087}, "rms_displacement_along_one_axis_at_0_K_Å": {"La": 0.034, "Co": 0.04, "Ir": 0.026, "O": 0.058}, "rms_displacement_by_axis_at_298_K_Å": {"La": {"a": 0.08, "b": 0.078, "c": 0.076}, "Co": {"a": 0.074, "b": 0.072, "c": 0.068}, "Ir": {"a": 0.058, "b": 0.058, "c": 0.058}, "O": {"a": 0.086, "b": 0.09, "c": 0.085}}}, "structure": {"cell": {"a": 5.503, "b": 5.815, "c": 9.533, "beta": 124.41}, "sites": [["La", "4e", 0.2311, 0.0553, 0.7475], ["Co", "2a", 0, 0, 0], ["Ir", "2d", 0.5, 0, 0.5], ["O", "4e", 0.1557, 0.2025, 0.4515], ["O", "4e", 0.2676, 0.7074, 0.4577], ["O", "4e", 0.3365, 0.0233, 0.253]], "relaxed_in": "r²SCAN+U (U = 2.3 eV on Co)", "starting_structure": "a calculated one from the Materials Project"}, "ground_state": {"method": "r²SCAN+U", "program": "dft", "energy_above_hull_meV_per_atom": 0, "magnetic_order": "ferromagnetic"}, "notes_on_the_results": {"notes": ["With so small a gap the electrons are smeared by 0.15 eV, as a metal's are, which can put some of them across it.", "The band gap in r²SCAN+U is too small for Born charges, so the LO–TO splitting is left out near Γ, and the top of each band of modes may be too low. So may the highest frequency, and any gap between the bands may be too wide or not be real.", "The zone's boundary is listed only where a wave doubles the cell. The softest mode there has 54% of its kinetic energy on La, 25% on Ir and 13% on O, and moves the atoms mostly along a. La moves furthest.", "The forces are those of its calculated ferromagnetic order at 0 K.", "The remaining notes are on the crystal's structure and ground state.", "The crystal has moments on Ir, which has no U, and in our tests on such compounds so narrow a gap in r²SCAN+U was typically a seventh of HSE06's."]}, "run_times": {"this_property": ["r²SCAN+U single point, 145 runs (spin-polarised): from 49 s (20 atoms, 192 k-points) to 8.5 min (40 atoms, 96 k-points) on 16 vCPUs, summing to 8.4 h.", "phonopy, phonon spectrum and thermal properties from given force constants (20 atoms): 2 s on 4 vCPUs (AMD EPYC).", "phonopy, phonon density of states from given force constants (20 atoms): 2 s on 4 vCPUs (AMD EPYC).", "phonopy, phonon dispersion from given force constants (20 atoms): 1 s on 4 vCPUs (AMD EPYC).", "Together these used 134 vCPU-hours."]}}